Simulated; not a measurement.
{"formula": "Zn3FeCr8S16", "space_group": "R3m", "property": "magnetic ground state among collinear orders", "method": {"name": "r²SCAN", "program": "dft", "known_error": "On insulators without a U in our tests, it told rightly whether a magnet has a net moment or is an antiferromagnet in 124 of 135, missed measured ordered moments by 0.4 μB on average, and gave an order to 9 of 22 that really have none. Its competing phases and elements may have used any of our builds. Put on one zero, their energies agreed within 0.13 meV per atom in nine of ten, but about one magnetic run in fifty ended in another state."}, "notes": ["The moments are spins alone, and a site's is that within a sphere whose radius is about 0.4 of its atom's shortest bond.", "A label such as Cr1 counts that element's sites, in the structure's order.", "r²SCAN's large moments can open a gap in a chalcogenide or pnictide of Fe, Co or Ni that is really a metal, as FeSe is, though a real gap may also be over twice as wide."], "caution": "Some of these results are doubtful; see the notes after them.", "structure": {"cell": {"a": 7.061, "c": 34.628}, "sites": [["Zn", "3a", 0, 0, 0], ["Zn", "3a", 0, 0, 0.1253], ["Zn", "3a", 0, 0, 0.5002], ["Fe", "3a", 0, 0, 0.6249], ["Cr", "3a", 0, 0, 0.3125], ["Cr", "3a", 0, 0, 0.8125], ["Cr", "9b", 0.167, 0.833, 0.3959], ["Cr", "9b", 0.167, 0.833, 0.8961], ["S", "3a", 0, 0, 0.1924], ["S", "3a", 0, 0, 0.4331], ["S", "3a", 0, 0, 0.6915], ["S", "3a", 0, 0, 0.9328], ["S", "9b", 0.1544, 0.8456, 0.7693], ["S", "9b", 0.1547, 0.8453, 0.2695], ["S", "9b", 0.1791, 0.8209, 0.0224], ["S", "9b", 0.1796, 0.8204, 0.5226]], "relaxed_in": "r²SCAN", "starting_structure": "a calculated one from the Materials Project"}, "values": {"magnetic_order": "ferrimagnetic", "kind_of_order_is_decided_in_this_method": true, "net_moment_μB_per_formula_unit": 14.0, "magnetisation_T": 0.33, "site_moments_μB": {"Fe": -3.24, "Cr1": 2.72, "Cr2": 2.75, "Cr3": [2.73, -2.67], "Cr4": 2.74, "S1": -0.06, "S3": -0.06, "S4": -0.06, "S5": [-0.02, -0.05], "S6": -0.09, "S7": [-0.02, -0.06], "S8": -0.07}, "list_of_orders": [{"order": "the ground state's order (spins opposed in 1/3 of the Cr2–Cr3 pairs at 3.53 Å and none of the Cr2–Cr4 pairs at 3.54 Å)", "energy_meV_per_magnetic_atom": -32}, {"order": "spins opposed in none of the Cr2–Cr3 pairs at 3.53 Å and 1/3 of the Cr2–Cr4 pairs at 3.54 Å", "energy_meV_per_magnetic_atom": -29}, {"order": "spins opposed in 2/3 of the Cr2–Cr3 pairs at 3.53 Å and all of the Cr2–Cr4 pairs at 3.54 Å", "energy_meV_per_magnetic_atom": -27}, {"order": "Cr opposed to Fe", "energy_meV_per_magnetic_atom": -25}, {"order": "spins opposed in all of the Cr2–Cr3 pairs at 3.53 Å and 2/3 of the Cr2–Cr4 pairs at 3.54 Å", "energy_meV_per_magnetic_atom": -25}, {"order": "parallel spins", "energy_meV_per_magnetic_atom": 0}]}, "ground_state": {"method": "r²SCAN", "program": "dft", "energy_above_hull_meV_per_atom": 0}, "notes_on_the_results": {"notes": ["By their coarse meshes of k-points, the list's energies can be several meV off.", "Spins are opposed in 1/3 of the Cr2–Cr3 pairs at 3.53 Å and in 2/3 of the Cr3–Cr3 pairs at 3.53 Å.", "This is the lowest state found from 76 collinear starts. The list's distances and energies, per Fe or Cr atom, are from rougher runs with fewer k-points, on the structure to which parallel spins first relaxed. With the two compared states relaxed and with the full k-points, this state lies 16.9 meV per Fe or Cr atom below parallel spins. The list leaves out further states, from −26 up. In the list, the state at 0 is a metal.", "Parallel spins gain 16.6 meV per Fe or Cr atom by a distortion that changes the crystal's symmetry, to which an opposed order led, and the comparison allows for that.", "In its magnetic order, a distortion strains the crystal by up to 0.3% and shifts atoms by up to 0.02 Å, which is averaged out in the structure that is given. Before that averaging, 1/3 of Cr3 has 6 S (2 at 2.40, 3 at 2.41 and 1 at 2.43 Å) and 2/3 has 6 S (1 at 2.40, 4 at 2.41 and 1 at 2.42 Å)."]}}